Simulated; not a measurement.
{"formula": "AgGaCl5", "space_group": "C2/c", "property": "band gap", "method": {"name": "HSE06, without phonons or spin–orbit coupling", "program": "dft", "known_error": "We have no test on such magnets, and in our tests on 44 magnetic insulators of 3d metals HSE06 missed the measured gap by 0.7 eV on average."}, "notes": ["Whether the gap is direct is judged in the zone of the magnetic cell, which is twice as large as the crystal's primitive cell and folds its bands.", "The remaining notes are on the crystal's structure and ground state.", "r²SCAN+rVV10 can choose the wrong magnetic order, or give one to a crystal that really has none."], "structure": {"cell": {"a": 9.111, "b": 10.122, "c": 8.675, "beta": 111.23}, "sites": [["Ag", "4a", 0, 0, 0], ["Ga", "4e", 0, 0.3286, 0.25], ["Cl", "4e", 0, 0.8942, 0.25], ["Cl", "8f", 0.1415, 0.2025, 0.1466], ["Cl", "8f", 0.1669, 0.4391, 0.4493]], "relaxed_in": "r²SCAN+rVV10", "starting_structure": "a calculated one from the Alexandria database"}, "values": {"band_gap_eV": 1.5, "gap_type": "direct", "least_direct_gap_eV": 1.5, "sizes_of_the_largest_moments_within_atomic_spheres_μB": {"Ag": 0.38}}, "ground_state": {"method": "r²SCAN+rVV10", "program": "dft", "energy_above_hull_meV_per_atom": 13, "band_gap_eV": 0.5, "magnetic_order": "antiferromagnetic"}, "run_times": {"this_property": ["HSE06 single point with band energies (28 atoms, 8 k-points, bands at 7 k-points, spin-polarised): 80 s on 32 vCPUs (Intel Xeon)."]}}